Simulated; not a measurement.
{"formula": "Ga8As7N", "space_group": "F-43m", "property": "phonon spectrum", "method": {"name": "harmonic phonons by finite displacements in r²SCAN", "program": "The DFT code for the forces and phonopy 4.13 for the interpolation, with our own scripts for the force constants and sums", "known_error": "In our tests on crystals that r²SCAN makes metals without moments, the entropy at 298 K was typically 2% from the measured one and at worst 13% too low (13 crystals), the highest optical frequency at Γ, without any longitudinal shift, typically 4% and at worst 14% (14), and the zone's boundary wasn't tested."}, "notes": ["The force constants are from frozen waves at 3 distinct wavevectors, on a superlattice that is at least 15 Å across.", "The electrons are smeared by 0.15 eV, which weakens any anomaly that comes from the Fermi surface.", "The sums over the modes are given whether or not the crystal survives to each temperature, and leave out anharmonicity, thermal expansion and the electrons' part.", "The k-points can move a metal's low modes far: in our tests a denser mesh raised one by half in one metal, and made a large imaginary one real in another.", "An instability that the Fermi surface causes between the calculated wavevectors could be missed, as could a weak one to a uniform strain.", "The Debye temperature is that of a Debye spectrum with the same mean frequency, and can lie far from the usual one, which rests on the sound waves.", "The dispersion's lines are in the reciprocal axes of the conventional cell, and run from Γ up to the wave that doubles the primitive cell. A point with * is interpolated, which is least sure for the lowest branches, and can make a real mode imaginary."], "caution": "Some of these results are doubtful; see the notes after them.", "values": {"has_imaginary_modes": false, "highest_frequency_cm-1": 433, "optical_frequencies_at_gamma_cm-1": [63, 63, 63, 64, 64, 64, 65, 65, 90, 90, 90, 90, 90, 90, 199, 211, 211, 211, 220, 220, 220, 223, 225, 225, 225, 235, 235, 237, 237, 237, 250, 270, 270, 270, 275, 275, 276, 276, 276, 283, 283, 283, 397, 397, 397], "frequencies_at_zone_boundary_cm-1": {"L": [53, 53, 56, 56, 77, 77, 77, 88, 88, 93, 105, 107, 107, 110, 113, 113, 129, 138, 181, 185, 185, 187, 192, 192, 218, 225, 225, 227, 229, 229, 239, 239, 248, 257, 268, 268, 273, 273, 276, 276, 280, 282, 288, 289, 289, 404, 404, 433], "X": [70, 70, 73, 73, 73, 79, 85, 85, 103, 103, 105, 106, 112, 112, 115, 122, 131, 144, 162, 169, 169, 173, 201, 203, 209, 209, 220, 225, 225, 233, 236, 236, 245, 263, 266, 268, 271, 271, 273, 273, 281, 289, 291, 291, 292, 411, 411, 433]}, "dispersion_cm-1": {"(ζ, 0, 0)": {"ζ = 0": [0, 0, 0, 63, 63, 63, 64, 64, 64, 65, 65, 90, 90, 90, 90, 90, 90, 199, 211, 211, 211, 220, 220, 220, 223, 225, 225, 225, 235, 235, 237, 237, 237, 250, 270, 270, 270, 275, 275, 276, 276, 276, 283, 283, 283, 397, 397, 397], "ζ = 1/2*": [43, 43, 68, 70, 70, 72, 72, 82, 84, 84, 86, 90, 90, 99, 99, 103, 105, 176, 191, 191, 193, 197, 216, 216, 216, 216, 225, 226, 226, 235, 235, 235, 245, 255, 269, 270, 271, 271, 275, 275, 282, 283, 285, 287, 287, 404, 404, 416], "ζ = 1": [70, 70, 73, 73, 73, 79, 85, 85, 103, 103, 105, 106, 112, 112, 115, 122, 131, 144, 162, 169, 169, 173, 201, 203, 209, 209, 220, 225, 225, 233, 236, 236, 245, 263, 266, 268, 271, 271, 273, 273, 281, 289, 291, 291, 292, 411, 411, 433]}, "(ζ, ζ, 0)": {"ζ = 0": [0, 0, 0, 63, 63, 63, 64, 64, 64, 65, 65, 90, 90, 90, 90, 90, 90, 199, 211, 211, 211, 220, 220, 220, 223, 225, 225, 225, 235, 235, 237, 237, 237, 250, 270, 270, 270, 275, 275, 276, 276, 276, 283, 283, 283, 397, 397, 397], "ζ = 1/2*": [44, 65, 67, 71, 81, 81, 83, 85, 90, 93, 95, 100, 102, 102, 107, 107, 114, 159, 170, 186, 186, 189, 195, 207, 217, 219, 222, 225, 226, 230, 238, 239, 251, 252, 267, 269, 274, 275, 275, 277, 280, 282, 286, 289, 290, 404, 414, 424], "ζ = 1": [70, 70, 73, 73, 73, 79, 85, 85, 103, 103, 105, 106, 112, 112, 115, 122, 131, 144, 162, 169, 169, 173, 201, 203, 209, 209, 220, 225, 225, 233, 236, 236, 245, 263, 266, 268, 271, 271, 273, 273, 281, 289, 291, 291, 292, 411, 411, 433]}, "(ζ, ζ, ζ)": {"ζ = 0": [0, 0, 0, 63, 63, 63, 64, 64, 64, 65, 65, 90, 90, 90, 90, 90, 90, 199, 211, 211, 211, 220, 220, 220, 223, 225, 225, 225, 235, 235, 237, 237, 237, 250, 270, 270, 270, 275, 275, 276, 276, 276, 283, 283, 283, 397, 397, 397], "ζ = 1/4*": [31, 31, 64, 64, 69, 69, 70, 70, 85, 85, 85, 90, 90, 92, 100, 101, 101, 178, 194, 198, 198, 208, 210, 210, 219, 223, 223, 229, 232, 232, 239, 239, 244, 252, 269, 269, 274, 274, 276, 276, 276, 282, 282, 286, 286, 401, 401, 416], "ζ = 1/2": [53, 53, 56, 56, 77, 77, 77, 88, 88, 93, 105, 107, 107, 110, 113, 113, 129, 138, 181, 185, 185, 187, 192, 192, 218, 225, 225, 227, 229, 229, 239, 239, 248, 257, 268, 268, 273, 273, 276, 276, 280, 282, 288, 289, 289, 404, 404, 433]}}, "density_of_states": {"bin_width_cm-1": 25, "percent_of_modes": [0, 1, 8, 16, 10, 2, 3, 8, 10, 11, 12, 14, 0, 0, 0, 0, 5, 1]}, "mean_frequency_cm-1": 196, "mean_frequency_by_element_cm-1": {"Ga": 176, "As": 189, "N": 398}, "debye_temperature_of_the_mean_frequency_K": 376, "widest_gap_cm-1": 105, "branch_groups": [{"branches": 45, "range_cm-1": [0, 292], "kinetic_energy_percent": {"Ga": 53, "As": 47}}, {"branches": 3, "range_cm-1": [397, 433], "kinetic_energy_percent": {"N": 94}}], "zero_point_energy_meV_per_atom": 36.4, "vibrational_free_energy_meV_per_atom": {"50 K": 36, "100 K": 33, "200 K": 15, "298 K": -12, "600 K": -138, "1000 K": -364}, "vibrational_entropy_J_per_K_mol_atoms": {"50 K": 3.2, "100 K": 10.1, "200 K": 22.3, "298 K": 31.0, "600 K": 47.7, "1000 K": 60.2}, "isochoric_heat_capacity_J_per_K_mol_atoms": {"50 K": 6.3, "100 K": 13.9, "200 K": 20.7, "298 K": 22.8, "600 K": 24.4, "1000 K": 24.7}, "isochoric_specific_heat_at_298_K_J_per_g_K": 0.333, "mean_on_site_force_constant_N_per_m": {"Ga": 155, "As": 187, "N": 134}, "rms_displacement_along_one_axis_at_298_K_Å": {"Ga": 0.092, "As": 0.085, "N": 0.085}, "rms_displacement_along_one_axis_at_0_K_Å": {"Ga": 0.043, "As": 0.04, "N": 0.058}}, "structure": {"cell": {"a": 11.057}, "sites": [["Ga", "16e", 0.1259, 0.1259, 0.1259], ["Ga", "16e", 0.6107, 0.6107, 0.6107], ["As", "4a", 0, 0, 0], ["As", "24g", 0.501, 0.25, 0.25], ["N", "4b", 0.5, 0.5, 0.5]], "relaxed_in": "r²SCAN", "starting_structure": "an ordered model of a disordered alloy, made by putting other elements into a structure from the Materials Project or the Crystallography Open Database and relaxing it with the learned potential PET-OMat"}, "ground_state": {"method": "r²SCAN", "program": "dft", "energy_above_hull_meV_per_atom": 135, "magnetic_order": "none"}, "notes_on_the_results": {"notes": ["The zone's boundary is listed only where a wave doubles the cell. The softest mode there has 51% of its kinetic energy on Ga and 48% on As, and moves the atoms mostly across the wavevector.", "It's calculated as a metal, without LO–TO splitting, so if the real crystal has a gap, the top of each band of modes may be too low.", "The remaining notes are on the crystal's structure and ground state.", "The ground state's bands, in r²SCAN, touch or overlap only slightly, and that functional can close a real gap."]}, "run_times": {"this_property": ["r²SCAN single point (16 atoms, 8×8×8 k-mesh): 70 s on 4 vCPUs (AMD EPYC).", "r²SCAN single point, 26 runs: from 92 s to 4.6 min (both of those: 16 atoms, 8×8×8 k-mesh) on 16 vCPUs, summing to 80 min.", "phonopy, phonon spectrum and thermal properties from given force constants (16 atoms): 2 s on 4 vCPUs (AMD EPYC).", "phonopy, phonon density of states from given force constants (16 atoms): 2 s on 4 vCPUs (AMD EPYC).", "phonopy, phonon dispersion from given force constants (16 atoms): 2 s on 4 vCPUs (AMD EPYC).", "Together these used 22 vCPU-hours."]}}